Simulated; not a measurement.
{"formula": "Ag3RuI2F6", "space_group": "C2/m", "property": "band gap", "method": {"name": "HSE06, without phonons or spin–orbit coupling", "program": "dft", "known_error": "In our one test on a magnet of a 4d or 5d metal HSE06's gap was about 2 eV wider than the measured one, and in 44 magnetic insulators of 3d metals it missed by 0.7 eV on average."}, "notes": ["Whether the gap is direct is judged in the zone of the magnetic cell, which is twice as large as the crystal's primitive cell and folds its bands.", "Spin–orbit coupling, which is left out, may change this gap.", "The remaining notes are on the crystal's structure and ground state.", "The magnetic orders were compared without spin–orbit coupling, which is strong on Ru, and can change which is lowest.", "r²SCAN can choose the wrong magnetic order, or give one to a crystal that really has none."], "caution": "The crystal's structure or ground state is in some doubt; see the notes after the results.", "structure": {"cell": {"a": 13.826, "b": 7.196, "c": 4.909, "beta": 91.54}, "sites": [["Ag", "2a", 0, 0, 0], ["Ag", "4f", 0.25, 0.25, 0.5], ["Ru", "2d", 0, 0.5, 0.5], ["I", "4i", 0.1915, 0, 0.1189], ["F", "4i", 0.3868, 0, 0.7034], ["F", "8j", 0.0564, 0.3133, 0.7198]], "relaxed_in": "r²SCAN", "starting_structure": "a calculated one from the Alexandria database"}, "values": {"band_gap_eV": 0.87, "gap_type": "indirect", "least_direct_gap_eV": 0.91, "band_gap_with_spin_orbit_eV": null}, "ground_state": {"method": "r²SCAN", "program": "dft", "energy_above_hull_meV_per_atom": 0, "band_gap_eV": 0.33, "band_gap_with_spin_orbit_eV": 0.27, "magnetic_order": "antiferromagnetic"}, "notes_on_the_results": {"notes": ["HSE06 with spin–orbit coupling isn't set up here for magnets. The change that the coupling makes in r²SCAN would leave a gap of 0.82 eV, but what it does to this partly filled shell there needn't hold in HSE06.", "The remaining notes are on the crystal's structure and ground state.", "The ground state's band edges weren't searched for again with spin–orbit coupling, so its gap with that may be too wide."]}, "run_times": {"this_property": ["HSE06 single point with band energies (24 atoms, 3×3×3 k-mesh, bands at 6 k-points, spin-polarised): 86 s on 32 vCPUs (Intel Xeon).", "PBEsol+U single point (24 atoms, 8 k-points, spin-polarised): 19 s on 4 vCPUs (Intel Xeon).", "HSE06 single point (24 atoms, 3×3×3 k-mesh, spin-polarised): 88 s on 16 vCPUs (Intel Xeon).", "Together these used 71 vCPU-minutes."]}}